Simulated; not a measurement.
{"formula": "FeBe2", "space_group": "P6_3/mmc", "property": "Bader charges", "method": {"name": "r²SCAN, with Bader's analysis of the density", "program": "our DFT code", "known_error": "In our tests on over 100 crystals, our DFT code's and VASP's mean charges of an element differed by 0.01 e in the median, and by about 0.3 e at most, in perchlorates, where our DFT code's match a calculation with all the electrons."}, "notes": ["Sites are numbered by element in the order of the structure's list, and are given only where an element's atoms differ by 0.05 e or more.", "A Bader charge is not an oxidation state: in a salt it's usually smaller, and in an alloy it also counts how the atoms share the space.", "Our own script averages the atoms' charges, and gives any maximum of the density on a bond between two like atoms of a non-metal or metalloid to those atoms.", "Electrons between the atoms, as in an electride, count as an atom's unless the density has a maximum there.", "The remaining notes are on the crystal's structure and ground state.", "r²SCAN can give a metal moments that are too large, or that the real one lacks, and can choose the wrong order."], "structure": {"cell": {"a": 4.191, "c": 6.798}, "sites": [["Fe", "4f", "1/3", "2/3", 0.0616], ["Be", "2a", 0, 0, 0], ["Be", "6h", 0.8296, 0.6592, 0.25]], "relaxed_in": "r²SCAN", "starting_structure": "a measured one from the Crystallography Open Database"}, "values": {"mean_charges_e": {"Fe": -0.56, "Be": 1.28}, "charges_of_unlike_sites_e": {"Be1": 1.23, "Be2": 1.3}, "mean_basin_volumes_Å3": {"Fe": 13.4, "Be": 2.8}, "electrons_outside_the_atoms_per_formula_unit": 1.99}, "ground_state": {"method": "r²SCAN", "program": "our DFT code", "energy_above_hull_meV_per_atom": 0, "magnetic_order": "ferromagnetic"}, "notes_on_the_results": {"notes": ["The density has maxima away from the nuclei, whose 1.99 electrons per formula unit belong to no atom.", "The basins leave out 26% of the cell, where the density is under 0.001 electrons per bohr³ or belongs to no atom."]}, "run_times": {"this_property": ["Our DFT code, r²SCAN single point with Bader charges (12 atoms, 1,152 k-points, spin-polarised): 30 s on 16 vCPUs (AMD EPYC)."]}}